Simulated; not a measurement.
{"formula": "LiSr3IrO6", "space_group": "C2/c", "property": "magnetic ordering temperature, exchange couplings and magnons", "method": {"name": "r²SCAN linear response, with a classical Monte Carlo", "program": "The DFT code and UppASD 6.0.2", "known_error": "On insulators it came within a fifth of the measured ordering temperature for 10 of 16 in our first test, but within a quarter for only 3 of 11 in a second, where it gave 0.5 to 5 times the measured one."}, "notes": ["The spins are turned slightly, with all the electrons free to relax, and the energy is mapped on E = −Σ J e·e over pairs of unit vectors, so a positive J favours parallel spins.", "The magnons are from linear spin-wave theory without anisotropy.", "The response is on a k-mesh of 54 points, with 452 empty bands and a smearing of 0.05 eV.", "Moments on 4d and 5d elements, here Ir, often shrink when they're turned far, which this model leaves out. Of the insulators on which we first tested this response against measurement, only one had such spins.", "The Curie–Weiss temperature is much rougher than an ordering temperature, and can have the wrong sign where couplings compete.", "A coupling's neighbours are the number of such pairs that an atom of its first site has, on average.", "With the same couplings, quantum spins S would have mean-field and Curie–Weiss temperatures (S + 1)/S times as large as these classical ones.", "An element's sites are numbered as they come in the structure.", "The values leave out spin–orbit coupling.", "The remaining notes are on the crystal's structure and ground state.", "The magnetic orders were compared without spin–orbit coupling, which is strong on Ir, and can change which is lowest.", "r²SCAN can choose the wrong magnetic order, or give one to a crystal that really has none."], "caution": "Some of these results are doubtful; see the notes after them.", "structure": {"cell": {"a": 9.163, "b": 9.646, "c": 6.757, "beta": 92.5}, "sites": [["Li", "4e", 0, 0.7391, 0.25], ["Sr", "4e", 0, 0.3924, 0.25], ["Sr", "8f", 0.1842, 0.0713, 0.3934], ["Ir", "4c", 0.25, 0.25, 0], ["O", "8f", 0.0721, 0.1524, 0.0553], ["O", "8f", 0.1297, 0.4138, 0.9137], ["O", "8f", 0.2264, 0.1843, 0.7184]], "relaxed_in": "r²SCAN", "starting_structure": "a calculated one from the Materials Project"}, "values": {"neel_temperature_K": 28, "mean_field_temperature_K": 41, "curie_weiss_temperature_K": 1.0, "model_keeps_the_order": true, "magnon_bandwidth_meV": 15, "fastest_magnon_speed_km_per_s": 5.9, "slowest_magnon_speed_km_per_s": 2.7, "mean_spins_with_what_they_induce_μB": {"Ir": 1.9}, "chief_couplings": [{"pair": "Ir–Ir", "distance_Å": 5.57, "neighbours": 2, "spins": "opposed", "J_meV": 0.98}, {"pair": "Ir–Ir", "distance_Å": 5.81, "neighbours": 2, "spins": "opposed", "J_meV": -3.0}, {"pair": "Ir–Ir", "distance_Å": 5.89, "neighbours": 4, "spins": "parallel", "J_meV": 1.07}, {"pair": "Ir–Ir", "distance_Å": 6.65, "neighbours": 2, "spins": "opposed", "J_meV": -0.35}, {"pair": "Ir–Ir", "distance_Å": 6.65, "neighbours": 2, "spins": "opposed", "J_meV": 0.15}, {"pair": "Ir–Ir", "distance_Å": 6.76, "neighbours": 2, "spins": "parallel", "J_meV": 0.42}, {"pair": "Ir–Ir", "distance_Å": 9.34, "neighbours": 2, "spins": "opposed", "J_meV": -0.44}, {"pair": "Ir–Ir", "distance_Å": 9.34, "neighbours": 2, "spins": "opposed", "J_meV": -0.05}]}, "measured": ["Measurements find no magnetic order (for the crystal whose published structure has space group R-3c; quoted by Bhowal and Dasgupta, arXiv:2108.04158, 2021)."], "ground_state": {"method": "r²SCAN", "program": "dft", "energy_above_hull_meV_per_atom": 0, "magnetic_order": "antiferromagnetic"}, "notes_on_the_results": {"notes": ["In this calculation it is an insulator. That is judged on a k-mesh, between whose points so narrow a gap may close. The moment on O1 (0.17 μB) counts as induced, and not as a spin.", "All of one atom's couplings add up to: Ir +10.6 meV. In such a sum each counts as positive where it favours this order. The model fades them out between 7 and 14 Å, and each sum is of the faded ones, though the chief couplings are given whole. In the model, parallel spins lie 5.2 meV per spin above this order, with the structure held.", "In the model this order is stable against every small turn, so no spiral, canting or other order lies lower.", "In our tests this response put near neighbours' couplings up to about 4 meV too far in favour of the order that it started from. With couplings as weak as these, that can decide whether the order is stable, and raise its temperature and its magnons' energies and speeds.", "The remaining notes are on the crystal's structure and ground state.", "The crystal's relaxation began in space group R-3c with 22 atoms in the primitive cell, and didn't keep that symmetry.", "Against the structure on which the magnetic orders were first compared, the lowest one's relaxation strains the crystal by up to 1.3% and shifts atoms by up to 0.11 Å.", "The ground state's band edges weren't searched for again with spin–orbit coupling, so its gap with that may be too wide.", "Without a U, the gap in r²SCAN of a compound with moments on an open d shell can be several times too narrow.", "By the formula's charges, its Ir has four 5d electrons, and in an octahedron spin–orbit coupling usually leaves such an ion with no moment (J = 0). So the real crystal may well have no moments on Ir, and no order of them. In our tests K₂OsBr₆ and Ba₂YIrO₆ kept their moments even with the coupling, though both are really non-magnetic (Warzanowski et al., doi:10.1103/PhysRevB.108.125120, 2023; and Hammerath et al., arXiv:1707.06027, 2017)."]}, "run_times": {"this_property": ["r²SCAN single point (44 atoms, 24 k-points, spin-polarised, light settings): 17 s on 16 vCPUs (AMD EPYC).", "r²SCAN single point with exchange couplings (44 atoms, 54 k-points, spin-polarised): 35 min on 16 vCPUs (AMD EPYC).", "UppASD, classical Heisenberg Monte Carlo temperature scan with the model's ground state and spin waves (4 spins and 128 couplings per cell, supercells of some thousands of spins): 23 s on 16 vCPUs (AMD EPYC).", "Together these used 9.4 vCPU-hours."]}}